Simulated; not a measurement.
{"formula": "Y2FeAu", "space_group": "P4/mmm", "property": "Mössbauer parameters", "of": {"nucleus": "197Au"}, "method": {"name": "r²SCAN", "program": "dft", "known_error": "Those of linear gold(I) were 11 to 38% too small, and those of square-planar gold(III) up to 1.9 mm/s off, most of all where the measured one is near zero. These runs use the DFT code's usual PAW data, as the ground state did."}, "notes": ["The hyperfine field rests on the calculated magnetic order, leaves out its orbital and dipolar parts, which can be as large, and isn't given as a value. It has hardly been tested at this nucleus, and may be several times off.", "Spin–orbit coupling is left out, which can move the gradients at and beside Au. In our tests it moved some heavy elements' by next to nothing, and Bi's in Bi₂Se₃ by over half.", "The gradients are those of the magnetic state, whose order, uneven filling of the orbitals or slight distortion can give a site a gradient or an asymmetry that the structure's symmetry forbids.", "The line was fitted to shifts from −1.47 to +2.45 mm/s, so one outside that range may be further off.", "The remaining notes are on the crystal's structure and ground state.", "r²SCAN puts the magnetic metals Cr, Fe and Co too low in energy beside many of their compounds, so one that has been made can seem unstable, most of all where that element is among its competing phases.", "r²SCAN can give a metal moments that are too large, or that the real one lacks, and can choose the wrong order."], "values": {"sites": {"Au": {"isomer_shift_mm_per_s": null, "quadrupole_splitting_mm_per_s": -1.95, "Vzz_1e21_V_per_m2": -18.4, "asymmetry": 0, "Vzz_axis": "along c", "contact_hyperfine_field_T": null}}}, "structure": {"cell": {"a": 3.491, "c": 7.244}, "sites": [["Y", "2g", 0, 0, 0.2438], ["Fe", "1c", 0.5, 0.5, 0], ["Au", "1d", 0.5, 0.5, 0.5]], "relaxed_in": "r²SCAN", "starting_structure": "a guess, made by putting other elements into a known structure and scaling its cell"}, "ground_state": {"method": "r²SCAN", "program": "dft", "energy_above_hull_meV_per_atom": 195, "magnetic_order": "antiferromagnetic"}, "notes_on_the_results": {"notes": ["The parameters are for atoms at rest. Velocities are for the γ ray of 77.3 keV. The splitting has the sign of eQVzz, for the ground level's tabulated quadrupole moment Q of +547 mb (Stone, IAEA, INDC(NDS)-0833, 2021).", "At Au the isomer shift comes out as +6.31 mm/s.", "At Au the calculation gives a contact hyperfine field of zero.", "By Löwdin's projections in the DFT code, Au's d orbitals hold 9.60 electrons, and dxy + dx²−y² − (dxz + dyz)/2 − dz² is +0.02, with z along the axis of Vzz. These counts move charge from anions to cations, so they compare only between sites with like neighbours, and to about 0.03 electron. A positive imbalance makes Vzz more positive, but uneven p orbitals, which aren't counted, often outweigh it.", "The isomer shift is against a source in Pt, from the density at the nucleus by a straight line that is fitted to the measured shifts of 12 sites. It misses those by nearly a fifth of their range, so the shift isn't given as a value."]}, "run_times": {"this_property": ["r²SCAN single point with electric field gradients (8 atoms, 2,312 k-points, spin-polarised): 59 s on 16 vCPUs (Intel Xeon).", "r²SCAN single point with electric field gradients on a coarser k-mesh as a check (8 atoms, 972 k-points, spin-polarised): 4.1 min on 4 vCPUs (Intel Xeon).", "r²SCAN single point (8 atoms, 1,176 k-points, spin-polarised): 2.2 min on 16 vCPUs (AMD EPYC).", "Together these used 67 vCPU-minutes."]}}